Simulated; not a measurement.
{"formula": "Pd5Al", "space_group": "P-62m", "property": "electric field gradients and quadrupole couplings", "method": {"name": "r²SCAN", "program": "our DFT code", "known_error": "In our tests on 74 crystals, 83 quadrupole couplings of various elements lay typically 10% from the measured ones, and within 25% four times in five, though small ones can be far off."}, "notes": ["The gradients are for atoms at rest. Vzz is the tensor's principal value of largest size. A coupling is the size of eQVzz/h, for the isotope's tabulated quadrupole moment Q (Stone, IAEA, INDC(NDS)-0833, 2021). A site's number counts its element's sites in the structure's order."], "caution": "Some of these results are doubtful; see the notes after them.", "structure": {"cell": {"a": 4.76, "c": 4.483}, "sites": [["Pd", "2c", "1/3", "2/3", 0], ["Pd", "3g", 0.3287, 0, 0.5], ["Al", "1a", 0, 0, 0]], "relaxed_in": "r²SCAN", "starting_structure": "a calculated one from the Alexandria database"}, "values": {"sites": {"Pd1": {"Vzz_1e21_V_per_m2": -1.96, "asymmetry": 0.0, "isotope": "105Pd", "quadrupole_coupling_size_MHz": 31.3, "highest_NQR_line_MHz": 9.4}, "Pd2": {"Vzz_1e21_V_per_m2": 1.04, "asymmetry": 0.59, "isotope": "105Pd", "quadrupole_coupling_size_MHz": 16.6, "highest_NQR_line_MHz": 4.69}, "Al": {"Vzz_1e21_V_per_m2": 0.05, "asymmetry": 0.0, "Vzz_axis": "along c", "isotope": "27Al", "quadrupole_coupling_size_MHz": 0.176, "highest_NQR_line_MHz": 0.053}}}, "ground_state": {"method": "r²SCAN", "program": "our DFT code", "energy_above_hull_meV_per_atom": 41, "magnetic_order": "none"}, "notes_on_the_results": {"notes": ["By Löwdin's projections, Al's p orbital along the axis of Vzz holds 0.69 electrons, and the two across it 0.69 each on average. These counts move charge from anions to cations, so they compare only between sites with like neighbours, and to about 0.03 electron. In our tests an imbalance of under 0.2 electron followed the gradient poorly.", "The gradient at Pd1 and Pd2 is what is left of large parts that cancel. In our repeats of gradients over 0.3 × 10²¹ V/m² that passed our other checks, our DFT code's and VASP's sizes differed by over a quarter at 3 of 36 sites of Pd and 12 of 55 of Pt.", "At Pd1 and Pd2, a coarser mesh of k-points may change the gradient by up to a quarter, or by 0.04 × 10²¹ V/m² where it is small.", "The remaining notes are on the crystal's structure and ground state.", "The crystal lies 41 meV per atom above another structure of this formula, one from the Materials Project in space group Pnma."]}, "run_times": {"this_property": ["Our DFT code, r²SCAN single point with electric field gradients, 2 runs (6 atoms): 16 s (14×14×14 k-mesh) and 26 s (5,202 k-points) on 4 vCPUs (AMD EPYC).", "Our DFT code, r²SCAN single point (6 atoms, 11×11×11 k-mesh): 23 s on 4 vCPUs (Intel Xeon).", "Together these used 4.3 vCPU-minutes."]}}